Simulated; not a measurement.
{"formula": "BaSrPt4Sn2", "space_group": "P-6m2", "property": "relaxed structure and formation energy", "method": {"name": "r²SCAN", "program": "our DFT code", "known_error": "On alloys and other crystals with few anions or none in our tests, it missed measured formation enthalpies by 0.05 eV per atom and volumes by 1.5% on average. Its competing phases and elements may have used any of our builds. Put on one zero, their energies agreed within 0.13 meV per atom in nine of ten, but about one magnetic run in fifty ended in another state."}, "notes": ["A learned potential took the relaxation's first steps, and DFT finished it. No distortion of lower symmetry was looked for, except any that an order of spins or orbitals brings, so the crystal may be unstable against one.", "The values with spin–orbit coupling rest on a further run, with no atom moved. All the others leave it out. In our tests on six compounds, our DFT code and VASP differed by 0.01 eV per atom on average in the coupling's effect on the formation energy.", "The hull is built from a list of measured and predicted phases of these elements, in the same method. Most of those were relaxed by a learned potential and then loosely by DFT, which in a few left the potential's cell as it was.", "In our tests the cohesive energies of 22 transition metals missed by 0.4 eV per atom on average, and a compound carries its elements' errors in proportion.", "The states at the Fermi level are averaged over about 0.1 eV.", "A label such as Pt1 counts that element's sites, in the structure's order.", "The formation energy is relative to bcc Ba, fcc Sr (ferromagnetic in r²SCAN, unlike the real metal; the moments lower that metal by about 8 meV per Sr atom), fcc Pt and grey Sn.", "Our list of phases has no other structure of this formula, so none was compared.", "r²SCAN puts grey tin, the reference for Sn, about 0.1 eV per atom too far below white tin, the metal (against the real difference in Mehl et al., arXiv:2010.07168). So a metal's formation energy can be about 0.1 eV too high for each Sn atom, as our fit to measured intermetallics also finds, with a wide scatter. That changes its energy above the hull only where elemental Sn is a competing phase."], "structure": {"cell": {"a": 4.593, "c": 10.91}, "sites": [["Ba", "1a", 0, 0, 0], ["Sr", "1d", "1/3", "2/3", 0.5], ["Pt", "2g", 0, 0, 0.3062], ["Pt", "2h", "1/3", "2/3", 0.2117], ["Sn", "2i", "2/3", "1/3", 0.2586]], "relaxed_in": "r²SCAN", "before_relaxation": {"source": "a calculated one from the Open Quantum Materials Database", "space_group": "P-6m2", "cell": {"a": 4.63, "c": 10.851}, "sites": [["Ba", "1a", 0, 0, 0], ["Sr", "1d", "1/3", "2/3", 0.5], ["Pt", "2g", 0, 0, 0.3088], ["Pt", "2h", "1/3", "2/3", 0.2105], ["Sn", "2i", "2/3", "1/3", 0.2587]]}}, "values": {"formation_energy_eV_per_atom": -0.798, "energy_above_hull_meV_per_atom": 101, "cohesive_energy_eV_per_atom": 4.93, "band_gap_eV": 0.0, "states_at_fermi_level_per_eV_per_atom": 0.44, "unenhanced_sommerfeld_coefficient_mJ_per_K2_per_mol_of_atoms": 1.05, "density_g_per_cm3": 10.35, "volume_Å3_per_atom": 24.91, "magnetic_order": "none", "formation_energy_with_spin_orbit_eV_per_atom": -0.757, "band_gap_with_spin_orbit_eV": 0.0, "states_at_fermi_level_with_spin_orbit_per_eV_per_atom": 0.45, "dimensions_of_bonding": 3, "is_polar": false, "nearest_neighbours_Å": {"Pt–Sn": 2.7, "Sr–Pt": 3.15, "Ba–Pt": 3.34}, "neighbours": {"Ba": "8 Pt (2 at 3.34 and 6 at 3.52 Å) and 6 Sn at 3.87 Å", "Sr": "8 Pt (2 at 3.15 and 6 at 3.39 Å) and 6 Sn at 3.74 Å", "Pt1": "3 Sn at 2.70 Å, 3 Pt at 2.85 Å, 1 Ba at 3.34 Å and 3 Sr at 3.39 Å", "Pt2": "3 Sn at 2.70 Å, 3 Pt at 2.85 Å, 1 Sr at 3.15 Å and 3 Ba at 3.52 Å", "Sn": "6 Pt at 2.70 Å, 3 Sr at 3.74 Å and 3 Ba at 3.87 Å [distorted icosahedron]"}, "lowest_mixture_of_other_formulas": [{"formula": "BaPt2Sn2", "space_group": "P2_1/m", "share_of_atoms": 0.625, "formation_energy_eV_per_atom": -0.869, "structure_is_from": "OQMD"}, {"formula": "SrPt2", "space_group": "Fd-3m", "share_of_atoms": 0.375, "formation_energy_eV_per_atom": -0.946, "structure_is_from": "the Materials Project"}], "energy_above_that_mixture_meV_per_atom": 101}, "notes_on_the_results": {"notes": ["No lower state came from starting with parallel or opposed spins."]}, "run_times": {"relaxation_and_ground_state": ["The learned potential PET-MAD, first guess at the structure, which DFT may not use (8 atoms): 12 s on 4 vCPUs (AMD EPYC).", "Our DFT code, r²SCAN single point, 10 runs: from 15 s (8 atoms, 75 k-points, spin-polarised) to 45 s (16 atoms, 128 k-points, spin-polarised, light settings) on 4 vCPUs (Intel Xeon), summing to 5.1 min.", "Our DFT code, r²SCAN single point (16 atoms, 128 k-points, spin-polarised, light settings): 33 s on 16 vCPUs (Intel Xeon).", "Our DFT code, r²SCAN relaxation (8 atoms, 256 k-points, 5 steps): 35 s on 4 vCPUs (Intel Xeon).", "Our DFT code, r²SCAN relaxation (8 atoms, 605 k-points, 4 steps): 19 s on 16 vCPUs (Intel Xeon).", "Our DFT code, r²SCAN single point with band energies (8 atoms, 324 k-points, bands at 104 k-points): 54 s on 4 vCPUs (Intel Xeon).", "Our DFT code, r²SCAN single point with density of states (8 atoms, 147 k-points, 1,176-point k-mesh for the density of states): 38 s on 4 vCPUs (Intel Xeon).", "Our DFT code, r²SCAN+SOC single point with density of states (8 atoms, 147 k-points, 1,176-point k-mesh for the density of states): 22 s on 16 vCPUs (AMD EPYC).", "Together these used 49 vCPU-minutes."]}}